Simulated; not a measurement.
{"formula": "GaAlV2O6", "space_group": "R3", "property": "band gap", "method": {"name": "HSE06, without phonons or spin–orbit coupling", "program": "dft", "known_error": "In our tests on seven magnetic oxides of Ti or V, HSE06's gap was 0.9 to 2.2 eV wider than the measured one."}, "notes": ["The least direct gap is taken within one spin.", "HSE06's band edges were sought on its k-mesh, at points where the ground state's bands lie at or near their edges, and where its own levels pointed to a narrower gap. So a place that symmetry doesn't fix is usually taken from those bands, and is only rough.", "Excitations within a partly filled d shell can absorb light far below this gap.", "Coordinates of k are in the reciprocal axes of the conventional cell.", "The remaining notes are on the crystal's structure and ground state.", "r²SCAN+U can choose the wrong magnetic order, or give one to a crystal that really has none."], "values": {"band_gap_eV": 2.89, "gap_type": "indirect", "valence_top_at": "near k = (0, 0, 0.67)", "conduction_bottom_at": "Γ", "least_direct_gap_eV": 2.92, "least_direct_gap_at": "near k = (0, 0, 0.33)", "sizes_of_the_largest_moments_within_atomic_spheres_μB": {"V": 1.56}}, "structure": {"cell": {"a": 4.989, "c": 13.447}, "sites": [["Ga", "3a", 0, 0, 0], ["Al", "3a", 0, 0, 0.4948], ["V", "3a", 0, 0, 0.2885], ["V", "3a", 0, 0, 0.7922], ["O", "9b", 0.0339, 0.3472, 0.5589], ["O", "9b", 0.0414, 0.678, 0.062]], "relaxed_in": "r²SCAN+U (U = 1 eV on V)", "starting_structure": "a calculated one from the Alexandria database"}, "ground_state": {"method": "r²SCAN+U", "program": "dft", "energy_above_hull_meV_per_atom": 48, "band_gap_eV": 1.3, "magnetic_order": "ferromagnetic"}, "notes_on_the_results": {"notes": ["Both edges belong to the majority spin."]}, "run_times": {"this_property": ["HSE06 single point with band energies (10 atoms, 81 k-points, bands at 5 k-points, spin-polarised): 30 s on 16 vCPUs (AMD EPYC)."]}}